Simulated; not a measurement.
{"formula": "Cs2NaBiCl6", "space_group": "R-3", "property": "refractive index and optical absorption", "method": {"name": "r²SCAN with spin–orbit coupling, by independent particles, with the shift that would give HSE06's gap without the coupling, and without excitons, local fields or phonons", "program": "dft", "known_error": "In our tests it missed 15 measured gaps of compounds of Tl, Pb or Bi by 0.4 eV on average, mostly too low, and eight refractive indices were 4% too high."}, "notes": ["Each transition is smeared by 0.1 eV, which limits how well an onset is placed.", "The remaining notes are on the crystal's structure and ground state.", "Without spin–orbit coupling, the gap in r²SCAN+rVV10 of a compound of Pb, Bi or Po can be far wider than the real one, as it is in PbTe and Bi₂Te₃.", "With spin–orbit coupling a gap in r²SCAN+rVV10 is usually too narrow, so it needn't be nearer the real one than the gap without."], "values": {"refractive_index_at_long_wavelengths": 1.83, "electronic_permittivity": 3.34, "refractive_index_at_589_nm": 1.89, "refractive_index_at_589_nm_by_polarisation": {"across c": 1.89, "along c": 1.88}, "birefringence_at_long_wavelengths": 0.002, "birefringence_at_589_nm": 0.002, "abbe_number": 18, "onset_of_direct_absorption_at_1_per_μm_eV": 4.01, "onset_above_band_gap_eV": 0.3, "onset_of_direct_absorption_at_10_per_μm_eV": 4.01, "direct_absorption_at_589_nm_per_μm": 0, "efficiency_of_an_ideal_solar_cell_0.5_μm_thick_by_direct_absorption_percent": 0.0}, "structure": {"cell": {"a": 7.629, "c": 18.562}, "sites": [["Cs", "6c", 0, 0, 0.2497], ["Na", "3a", 0, 0, 0], ["Bi", "3b", 0, 0, 0.5], ["Cl", "18f", 0.0008, 0.4783, 0.2501]], "relaxed_in": "r²SCAN+rVV10", "starting_structure": "a calculated one from the Open Quantum Materials Database"}, "measured": ["The measured optical gap is 3.4 eV, below an exciton's absorption peak at 325 nm, at an unstated temperature, by optical absorption, on a film, for the crystal whose published structure has space group Fm-3m (Tran et al., Inorganic Chemistry, 2024).", "A measured optical gap includes the effect of vibrations, which usually narrow it, by as much as 1 eV in the widest gaps. The exciton's binding lowers it too, and only some calculations include that. It can lie above a calculated one where the gap is indirect or forbidden, or where it is read from a Tauc plot, which depends on the kind of transition that is assumed."], "ground_state": {"method": "r²SCAN+rVV10", "program": "dft", "energy_above_hull_meV_per_atom": 0, "magnetic_order": "none"}, "notes_on_the_results": {"notes": ["Every transition is moved up by 0.50 eV, which without the coupling would make the least direct gap 4.86 eV, as in HSE06. The coupling narrows r²SCAN's least direct gap by 0.85 eV, to 3.51 eV, which the shift makes 4.01 eV. It narrows r²SCAN's band gap by 0.99 eV, and the same change turns the 4.70 eV in HSE06 into 3.72 eV.", "Up to 11 eV, the mean ε₂, smoothed by 0.1 eV, has peaks of 3.7 at 4.1 eV, 4.0 at 5.9 eV, 2.7 at 7.5 eV and 3.8 at 9.2 eV.", "Without the coupling, by the same functional and shift, absorption would reach 1 per μm at 4.86 eV, which is 0.16 eV above its band gap of 4.70 eV; the index at 589 nm would be 1.84; the Abbe number would be 25.7; a film's efficiency would be 0.0%."]}, "run_times": {"this_property": ["r²SCAN single point, 2 runs (10 atoms): 5 s (3×3×3 k-mesh) and 12 s (5×5×5 k-mesh) on 4 vCPUs (Intel Xeon).", "r²SCAN single point with band energies, 3 runs (10 atoms, 3×3×3 k-mesh): from 9 s (bands at 15 k-points) to 14 s (bands at 42 k-points) on 4 vCPUs (Intel Xeon), summing to 35 s.", "HSE06 single point with band energies (10 atoms, 16 k-points, bands at 3 k-points): 18 s on 16 vCPUs (Intel Xeon).", "r²SCAN+SOC single point with band energies (10 atoms, 3×3×3 k-mesh, with a search for the band edges over many further k-points): 9 s on 16 vCPUs (Intel Xeon).", "r²SCAN+SOC single point with independent-particle optics (10 atoms, 4×4×4 k-mesh, 12×12×12 k-mesh for the optics, 194 bands): 9.5 min on 16 vCPUs (Intel Xeon).", "r²SCAN single point with independent-particle optics (10 atoms, 4×4×4 k-mesh, 12×12×12 k-mesh for the optics, 97 bands): 45 s on 16 vCPUs (Intel Xeon).", "r²SCAN single point with independent-particle optics (10 atoms, 4×4×4 k-mesh, 97 bands, k·p interpolation between the k-points): 36 s on 4 vCPUs (Intel Xeon).", "Together these used 3.0 vCPU-hours."]}}